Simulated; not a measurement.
{"formula": "Sr4AsI5", "space_group": "C2/m", "property": "orbital make-up of the electronic states", "method": {"name": "r²SCAN+rVV10, with Löwdin's projections of the states", "program": "our DFT code", "known_error": "In our tests on 61 crystals, our DFT code and VASP agreed within 0.05 eV on a centre and 1 point on a share nine times in ten, but another choice of orbitals often changes a share by 10 to 60% of itself, and typically moves a centre by 0.1 eV, or by 0.3 for an early metal's d and 0.7 for a metal's p."}, "notes": ["Our DFT code projects the states on free atoms' orbitals, made orthogonal by Löwdin's method, and our own script averages over energy, so counts and shares are approximate.", "A shell's centre is the mean energy of the middle 80% of its filled states, over all its element's atoms, and its marks are the means around their 10% and 90% points. Its count includes its share of the bonds, so a formally empty shell has one too.", "Energies are from the valence-band top, and states are counted down to −17 eV. A shell may have gaps between its marks, so its centre is a mean and needn't be a level. Weight in a distant band can pull a mark far out, and the centre too.", "The shares of the highest filled and the lowest empty state are means over any states that are degenerate with them. Those within 0.3 eV can differ, since a flatter band nearby can outweigh that state.", "The rest of the states lies in shells that aren't named, such as most elements' outer s, or in no orbital, as between the atoms. Most metals' empty p shells aren't projected on, so their neighbours' counts and shares take in part of that weight.", "The empty d shell of Sr is projected on for the shares, and not for the counts.", "The d shell of Sr is wide enough to take in part of the neighbours' states, so its weight in the filled states can be too high.", "These states are calculated without spin–orbit coupling, which would split I 5p.", "The remaining notes are on the crystal's structure and ground state.", "The gap of a halide in r²SCAN+rVV10 is typically 25 to 35% too narrow, by our tests."], "structure": {"cell": {"a": 20.188, "b": 4.631, "c": 9.093, "beta": 104.93}, "sites": [["Sr", "4i", 0.1575, 0, 0.0935], ["Sr", "4i", 0.4973, 0, 0.7695], ["As", "2a", 0, 0, 0], ["I", "2c", 0, 0, 0.5], ["I", "4i", 0.3308, 0, 0.1638], ["I", "4i", 0.329, 0, 0.6499]], "relaxed_in": "r²SCAN+rVV10", "starting_structure": "a calculated one from the Alexandria database"}, "values": {"filled_shells": {"As 4s": {"electrons_per_atom": 1.8, "centre_eV": -8.64, "lower_mark_eV": -8.7, "upper_mark_eV": -8.6}, "As 4p": {"electrons_per_atom": 5.0, "centre_eV": -0.5, "lower_mark_eV": -1.0, "upper_mark_eV": -0.2}, "I 5p": {"electrons_per_atom": 5.7, "centre_eV": -2.71, "lower_mark_eV": -3.5, "upper_mark_eV": -2.0}}, "shares_within_0.3_eV_of_the_valence_band_top_percent": {"As 4p": 69, "Sr 4d": 24, "I 5p": 4, "the rest": 3}, "shares_within_0.3_eV_of_the_conduction_band_bottom_percent": {"Sr 4d": 90, "I 5p": 4, "As 4p": 1, "the rest": 5}, "shares_of_the_highest_filled_state_percent": {"As 4p": 72, "Sr 4d": 22, "I 5p": 5, "the rest": 2}, "shares_of_the_lowest_empty_state_percent": {"Sr 4d": 93, "I 5p": 2, "the rest": 5}}, "ground_state": {"method": "r²SCAN+rVV10", "program": "our DFT code", "energy_above_hull_meV_per_atom": 11, "magnetic_order": "none"}, "run_times": {"this_property": ["Our DFT code, r²SCAN+rVV10 single point with density of states, 2 runs (10 atoms, 108 k-points, 1,008-point k-mesh for the density of states): 72 to 84 s each on 16 vCPUs (Intel Xeon).", "Of these, the runs added for the analysis of the shells (methods run: r²SCAN+rVV10) used 22 vCPU-minutes.", "Of these, the runs added for the analysis of the band edges (methods run: r²SCAN+rVV10) used 19 vCPU-minutes.", "A calculation may also rest on runs that weren't added for it."]}}